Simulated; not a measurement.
{"formula": "YCo2Zn10", "space_group": "Fmmm", "property": "orbital make-up of the electronic states", "method": {"name": "r²SCAN, with Löwdin's projections of the states", "program": "our DFT code", "known_error": "In our tests on 61 crystals, our DFT code and VASP agreed within 0.05 eV on a centre and 1 point on a share nine times in ten, but another choice of orbitals often changes a share by 10 to 60% of itself, and typically moves a centre by 0.1 eV, or by 0.3 for an early metal's d and 0.7 for a metal's p."}, "notes": ["Our DFT code projects the states on free atoms' orbitals, made orthogonal by Löwdin's method, and our own script averages over energy, so counts and shares are approximate.", "A shell's centre is the mean energy of the middle 80% of its filled states, over all its element's atoms, and its marks are the means around their 10% and 90% points. Its count includes its share of the bonds, so a formally empty shell has one too.", "In our tests against measurement (in arXiv:1505.05245 and arXiv:2007.11150), r²SCAN put the d states of Zn and Cd 1.6 to 3.2 eV too high.", "Energies are from the Fermi level, and states are counted down to −12 eV, or −17 for Y 4d and Zn 3d. A shell may have gaps between its marks, so its centre is a mean and needn't be a level. Weight in a distant band can pull a mark far out, and the centre too.", "Densities of states are of both spins, and are converged to about 5%, except beside narrow peaks and in dips. Those at the Fermi level are averaged over about 0.1 eV, so beside a steep edge they take in its tail.", "The d shell of Y is wide enough to take in part of the neighbours' states, so its weight in the filled states and at the Fermi level can be too high.", "The remaining notes are on the crystal's structure and ground state.", "r²SCAN puts the magnetic metals Cr, Fe and Co too low in energy beside many of their compounds, so one that has been made can seem unstable, most of all where that element is among its competing phases.", "r²SCAN can give a metal moments that are too large, or that the real one lacks, and can choose the wrong order."], "caution": "Some of these results are doubtful; see the notes after them.", "structure": {"cell": {"a": 4.894, "b": 12.26, "c": 12.577}, "sites": [["Y", "4a", 0, 0, 0], ["Co", "8e", 0.25, 0.25, 0], ["Zn", "8d", 0.25, 0, 0.25], ["Zn", "16m", 0, 0.1128, 0.3922], ["Zn", "16m", 0, 0.1804, 0.1696]], "relaxed_in": "r²SCAN", "starting_structure": "a calculated one from the Alexandria database"}, "values": {"filled_shells": {"Y 4d": {"electrons_per_atom": 2.9, "centre_eV": -2.31, "lower_mark_eV": -6.7, "upper_mark_eV": -0.3}, "Co 3d": {"electrons_per_atom": 8.0, "centre_eV": -2.18, "lower_mark_eV": -3.9, "upper_mark_eV": -0.7}, "Zn 3d": {"electrons_per_atom": 10.0, "centre_eV": -7.61, "lower_mark_eV": -8.3, "upper_mark_eV": -7.1}}, "states_at_the_fermi_level_per_eV_per_atom": 0.32, "mean_states_per_eV_per_atom_in_ranges_from_the_fermi_level": {"−1.5 to 0 eV": 0.52, "−0.3 to 0 eV": 0.4, "0 to 0.3 eV": 0.28, "0 to 1.5 eV": 0.36}, "shares_at_the_fermi_level_percent": {"Y 4d": 23, "Co 3d": 23, "Zn 3d": 2, "the rest": 52}, "states_at_the_fermi_level_per_eV_per_atom_of_its_element": {"Y 4d": 0.96, "Co 3d": 0.48, "Zn 3d": 0.008}}, "ground_state": {"method": "r²SCAN", "program": "our DFT code", "energy_above_hull_meV_per_atom": 30, "magnetic_order": "ferromagnetic"}, "notes_on_the_results": {"notes": ["Within 1.5 eV of the Fermi level the density of states, per eV and atom and averaged over about 0.1 eV, is highest (0.68) at −0.95 eV. Within 1.5 eV of the Fermi level it is lowest (0.26) at +0.35 eV.", "The rest of the states lies in shells that aren't named, such as most elements' outer s, or in no orbital, as between the atoms. At the Fermi level it is so large that the named shells are a poor description. Most metals' empty p shells aren't projected on, so their neighbours' counts and shares take in part of that weight."]}, "run_times": {"this_property": ["Our DFT code, r²SCAN single point with density of states (13 atoms, 8×8×8 k-mesh, 15×15×15 k-mesh for the density of states, spin-polarised): 2.2 min on 16 vCPUs (AMD EPYC)."]}}